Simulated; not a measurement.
{"formula": "Y6CoRh2", "space_group": "P2_1/c", "property": "Bader charges", "method": {"name": "r²SCAN, with Bader's analysis of the density", "program": "our DFT code", "known_error": "In our tests on over 100 crystals, our DFT code's and VASP's mean charges of an element differed by 0.01 e in the median, and by about 0.3 e at most, in perchlorates, where our DFT code's match a calculation with all the electrons."}, "notes": ["Sites are numbered by element in the order of the structure's list, and are given only where an element's atoms differ by 0.05 e or more.", "A Bader charge is not an oxidation state: in a salt it's usually smaller, and in an alloy it also counts how the atoms share the space.", "Our own script averages the atoms' charges, and gives any maximum of the density on a bond between two like atoms of a non-metal or metalloid to those atoms.", "Electrons between the atoms, as in an electride, count as an atom's unless the density has a maximum there.", "The remaining notes are on the crystal's structure and ground state.", "r²SCAN puts the magnetic metals Cr, Fe and Co too low in energy beside many of their compounds, so one that has been made can seem unstable, most of all where that element is among its competing phases."], "values": {"mean_charges_e": {"Y": 1.23, "Co": -2.15, "Rh": -2.62}, "charges_of_unlike_sites_e": {"Y1": 1.2, "Y2": 1.25, "Y3": 1.25}, "mean_basin_volumes_Å3": {"Y": 20.9, "Co": 27.9, "Rh": 37.5}}, "structure": {"cell": {"a": 6.524, "b": 7.279, "c": 11.453, "beta": 122.83}, "sites": [["Y", "4e", 0.105, 0.1792, 0.4344], ["Y", "4e", 0.2612, 0.6689, 0.4277], ["Y", "4e", 0.4016, 0.0447, 0.2519], ["Co", "2a", 0, 0, 0], ["Rh", "4e", 0.1862, 0.1176, 0.7288]], "relaxed_in": "r²SCAN", "starting_structure": "a calculated one from the Alexandria database"}, "ground_state": {"method": "r²SCAN", "program": "our DFT code", "energy_above_hull_meV_per_atom": 63, "magnetic_order": "none"}, "run_times": {"this_property": ["Our DFT code, r²SCAN single point with Bader charges (18 atoms, 200 k-points): 27 s on 16 vCPUs (AMD EPYC)."]}}